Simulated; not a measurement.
{"formula": "CePdSn", "space_group": "Pnma", "property": "optical response and colour of a metal", "method": {"name": "r²SCAN", "program": "dft", "known_error": "In our tests on 21 metals, its reflectance near 633 nm missed the measured one by 4 percentage points in the median, but by 19 to 28 in copper, TiN and AuAl₂, and in an earlier test by 38 in VN."}, "notes": ["The spectrum is that of independent particles, without local fields or spin–orbit coupling. The free electrons' damping isn't calculated, but taken as 0.1 eV. The transitions between bands are smeared by 0.1 eV, and their lifetimes, which would smooth peaks and dips, are left out.", "A reflectance is a flat surface's at normal incidence, and the colour is that of its mirror reflection in daylight. They and ε are means over polarisations. The film is free-standing and has that mean ε, and the sunlight is AM1.5G. The sphere is far smaller than the wavelength, and a value for a range is a mean over photon energy.", "These are the figures of the magnetic order that is given, and can change much with that order. The plasma energy and colour can be far off if the moments are false. Correlation, which makes the electrons of a narrow f band heavier, is left out, so the real plasma energies are probably lower. r²SCAN misplaces the f levels of Ce, so the transitions from or to them are unreliable.", "The lowest plasmon is taken as the first energy at which ε₁ rises through zero with an ε₂ under 2, or under 5 if that zero is sharp. The strongest peak of energy loss can lie far higher. Over 8 eV ε₁ often grazes zero, so the plasmon can be many eV wide, and another zero could have counted. Its energy hasn't been tested against measurement.", "The remaining notes are on the crystal's structure and ground state.", "r²SCAN leaves the 4f electron of trivalent Ce at the Fermi level, which can make an insulator a metal. A partly filled 4f shell has several states in r²SCAN, and a calculation can end in one that is up to 0.1 eV per atom above the lowest.", "r²SCAN can give a metal moments that are too large, or that the real one lacks, and can choose the wrong order."], "values": {"unscreened_plasma_energy_of_free_electrons_eV": 2.1, "least_unscreened_plasma_energy_over_polarisations_eV": 1.9, "polarisation_of_plasmon_and_onset": "along b", "lowest_plasmon_eV": 13.01, "interband_onset_eV": null, "reflectance_percent": {"450 nm": 41, "550 nm": 48, "633 nm": 50, "650 nm": 49}, "permittivity_at_633_nm": {"ε1": 2.0, "ε2": 17}, "interband_ε2": {"0.5 eV": 37, "0.75 eV": 22, "1 eV": 27, "1.25 eV": 26, "1.5 eV": 19, "2 eV": 17, "3 eV": 9.8, "5 eV": 9.2}, "colour_CIELAB": {"L*": 75, "a*": 0, "b*": 8, "C*": 8}, "sunlight_absorbed_by_an_opaque_piece_percent": 50, "daylight_through_a_10_nm_film_percent": 31, "width_of_hyperbolic_range_eV": 0.0, "absorption_of_a_small_sphere_in_water_um2_per_um3": {"400 to 700 nm": 18, "700 to 1350 nm": 6.1}, "mean_interband_ε2_from_800_to_2500_nm": 25}, "structure": {"cell": {"a": 7.559, "b": 4.736, "c": 7.964}, "sites": [["Ce", "4c", -0.0135, 0.25, 0.204], ["Pd", "4c", 0.2037, 0.25, 0.5831], ["Sn", "4c", 0.3129, 0.25, 0.9123]], "relaxed_in": "r²SCAN", "starting_structure": "a measured one from the Crystallography Open Database"}, "ground_state": {"method": "r²SCAN", "program": "dft", "energy_above_hull_meV_per_atom": 0, "magnetic_order": "antiferromagnetic"}, "notes_on_the_results": {"notes": ["The free electrons' plasma energy is 2.10 eV (1.9 along a, 2.2 along b and 2.2 along c). The plasmon is given for light polarised along b, where the crystal conducts best. That polarisation's ε₁ first rises through zero at 0.73 eV, but with an ε₂ of 21 that is too damped to count as a plasmon. The lowest zero that is sharp, or has little loss, is the plasmon at 13.01 eV.", "Up to 8 eV, the mean ε₂ of the transitions between bands has a local peak of 12 at 4.2 eV. For light polarised along b, the ε₂ of the transitions between bands is already over 1 at 0.3 eV, the lowest energy that is looked at, so no onset is given. A clear window, in which it stays under 1 just above the plasmon, is looked for only where the plasmon lies under 5 eV.", "The absorption of a small sphere of it in water has no strong, clear peak between 0.5 and 5 eV, but rises to 56 μm² per μm³ by 5 eV. The sphere's plasmon needs ε₁ near −3.5 and a small ε₂.", "From 2.06 eV to 2.50 eV, ε₁ is negative for one polarisation and positive for another, and that is the widest of several such stretches. But to count as hyperbolic it has to be larger in size than ε₂ in both, and no such range is 0.05 eV wide. Within that stretch it comes nearest at 2.36 eV, where ε is −0.95 + 12i along a, 0.90 + 11i along b and 0.34 + 15i along c."]}, "run_times": {"this_property": ["r²SCAN single point with independent-particle optics (24 atoms, 192 k-points, 294 empty bands, spin-polarised): 6.6 h on 32 vCPUs (AMD EPYC)."]}}